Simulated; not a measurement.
{"formula": "RaPb2As2", "space_group": "R-3m", "property": "orbital make-up of the electronic states", "method": {"name": "r²SCAN+rVV10, with Löwdin's projections of the states", "program": "our DFT code", "known_error": "In our tests on 61 crystals, our DFT code and VASP agreed within 0.05 eV on a centre and 1 point on a share nine times in ten, but another choice of orbitals often changes a share by 10 to 60% of itself, and typically moves a centre by 0.1 eV, or by 0.3 for an early metal's d and 0.7 for a metal's p."}, "notes": ["Our DFT code projects the states on free atoms' orbitals, made orthogonal by Löwdin's method, and our own script averages over energy, so counts and shares are approximate.", "A shell's centre is the mean energy of the middle 80% of its filled states, over all its element's atoms, and its marks are the means around their 10% and 90% points. Its count includes its share of the bonds, so a formally empty shell has one too.", "Energies are from the valence-band top, and states are counted down to −17 eV. A shell may have gaps between its marks, so its centre is a mean and needn't be a level. Weight in a distant band can pull a mark far out, and the centre too.", "The shares of the highest filled and the lowest empty state are means over any states that are degenerate with them. Those within 0.3 eV can differ, since a flatter band nearby can outweigh that state.", "The rest of the states lies in shells that aren't named, such as most elements' outer s, or in no orbital, as between the atoms. Most metals' empty p shells aren't projected on, so their neighbours' counts and shares take in part of that weight.", "The empty d shell of Ra is projected on for the shares, and not for the counts.", "The d shell of Ra is wide enough to take in part of the neighbours' states, so its weight in the filled states can be too high.", "These states are calculated without spin–orbit coupling, which would split Pb 6p, and could mix or swap the make-up of the band edges.", "The remaining notes are on the crystal's structure and ground state.", "Nearly all the compounds of Ra from which the hull is built are copies of like elements' compounds, so a missing competing phase is likelier than usual.", "The ground state's two gaps alone don't show whether spin–orbit coupling has inverted the bands.", "Without spin–orbit coupling, the gap in r²SCAN+rVV10 of a compound of Pb, Bi or Po can be far wider than the real one, as it is in PbTe and Bi₂Te₃."], "values": {"filled_shells": {"Pb 6s": {"electrons_per_atom": 1.8, "centre_eV": -8.18, "lower_mark_eV": -11.0, "upper_mark_eV": -3.4}, "Pb 6p": {"electrons_per_atom": 2.0, "centre_eV": null, "lower_mark_eV": null, "upper_mark_eV": -1.4}, "As 4s": {"electrons_per_atom": 1.7, "centre_eV": -10.39, "lower_mark_eV": -12.6, "upper_mark_eV": -7.3}, "As 4p": {"electrons_per_atom": 4.1, "centre_eV": -2.23, "lower_mark_eV": -5.8, "upper_mark_eV": -1.0}}, "shares_within_0.3_eV_of_the_valence_band_top_percent": {"As 4p": 70, "Pb 6s": 12, "Pb 6p": 7, "Ra 6d": 7, "As 4s": 2, "the rest": 3}, "shares_within_0.3_eV_of_the_conduction_band_bottom_percent": {"Pb 6p": 50, "As 4p": 20, "Pb 6s": 13, "As 4s": 10, "Ra 6d": 2, "the rest": 4}, "shares_of_the_highest_filled_state_percent": {"As 4p": 81, "Pb 6s": 13, "As 4s": 2, "the rest": 4}, "shares_of_the_lowest_empty_state_percent": {"Pb 6p": 69, "As 4s": 15, "Pb 6s": 9, "Ra 6d": 2, "As 4p": 1, "the rest": 4}}, "structure": {"cell": {"a": 4.408, "c": 29.117}, "sites": [["Ra", "3a", 0, 0, 0], ["Pb", "6c", 0, 0, 0.2111], ["As", "6c", 0, 0, 0.4083]], "relaxed_in": "r²SCAN+rVV10", "starting_structure": "a guess, made by putting other elements into another crystal's structure, with its cell estimated from like compounds, by learned potentials and a fit to DFT's volumes"}, "ground_state": {"method": "r²SCAN+rVV10", "program": "our DFT code", "energy_above_hull_meV_per_atom": 0, "magnetic_order": "none"}, "notes_on_the_results": {"notes": ["Part of Pb 6p lies far down, among the s bands, which pull its lower mark down to −9.9 eV, and can pull its centre too, which comes out at −3.17 eV, so neither is given as a value."]}, "run_times": {"this_property": ["Our DFT code, r²SCAN+rVV10 single point with density of states, 2 runs (5 atoms, 9×9×9 k-mesh, 15×15×15 k-mesh for the density of states): 41 s each on 16 vCPUs (Intel Xeon).", "Of these, the runs added for the analysis of the shells (methods run: r²SCAN+rVV10) used 11 vCPU-minutes.", "Of these, the runs added for the analysis of the band edges (methods run: r²SCAN+rVV10) used 11 vCPU-minutes.", "A calculation may also rest on runs that weren't added for it."]}}